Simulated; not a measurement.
{"property": "core-level binding energies and their shifts (XPS)", "surface": "bare Si(100), with buckled dimers (p(2×2))", "species": "SiHCl3 (trichlorosilane), after a reaction on the surface. It is split into Cl2HSi (bonded to the surface's Si) and Cl (bonded to the surface's Si). Within the adsorbate 1 Si–Cl bond opened.", "structure_from": "r²SCAN+rVV10 in our DFT code relaxed it, after a search with a learned potential. That search was for the whole adsorbate and met this product on the way, so other products may lie lower, and the barrier to it wasn't calculated. In that functional it lies at -2.45 eV from the clean slab and the free adsorbate.", "series": ["Core levels of the products of the adsorption of the chlorosilanes on bare Si(100), with buckled dimers (p(2×2)), changing the number of Cl", "Core levels of the products of the adsorption of SiHCl3 on the bare (100) faces of group IV, changing the crystal", "Core levels of the products of the adsorption of SiHCl3 on Si(100), changing how the surface is ended"], "slab": "The slab was cut from the bulk crystal, with 7 atomic layers and an H-capped back. The lowest 2 layers and their H are held. Here its cell has 57 Si, 17 H and 3 Cl in all, on 1.18 nm², which makes 0.85 of the added species per nm². The p(2×2) buckling stands in for the real face's closely related c(4×2).", "definition": "A binding energy is the energy that takes one electron out of that atom's core shell, with the other electrons relaxed and the nuclei held, as in the main line of an X-ray photoelectron spectrum (XPS). It counts from the clean face's vacuum level, with the substrate's own lines held where they are on the clean face, as spectra are aligned in practice. A measured spectrum counts from the sample's Fermi level, and so lies several eV lower, so it's the distances between the lines here, the substrate's included, that compare with one. A shift is this line less the other, so that a positive one is a higher binding energy. Its initial-state part is the change in the depth of the shell's Kohn–Sham level without a hole, and its final-state part is the rest, which is negative where the hole is better screened. Satellites, multiplets and vibrations are left out.", "method": "Plane-wave PAW DFT in VASP 6.6.1, in r²SCAN, HSE06 and PBEsol, all on that one structure, with a cutoff of 450 eV, real-space projectors, Gaussian smearing of 0.05 eV, a shifted 2×2 mesh, and the Coulomb kernel cut off across the vacuum. The PAW files are Si_GW, H and Cl_GW. Each energy is the difference of two self-consistent total energies, with and without the hole (ΔSCF). The hole is spherical and has no spin, and the rest of the core is frozen. The runs have no spin. The electron leaves the slab. Our own classical correction turns the thin slab, with a hole in every cell, into a thick solid with one hole. It treats the hole as a charge in a layered dielectric (after Komsa and Pasquarello, Phys. Rev. Lett. 110, 095505, 2013), whose permittivity is the slab's own answer to a field in r²SCAN. With a hole the bands' fillings are held, with few or no empty bands, so VASP's warnings of too few bands and of their order are expected. The energy is minimised until a step gains under 3 meV, or for at most 16 steps (twice, if those still gain over 30), in PBEsol from the ground state's orbitals, and then in each other functional from the last one's. That aims at the state which grows out of the ground state, though where the hole pulls an empty level down, electrons can drift into it. HSE06 took one point of that mesh, plus r²SCAN's change from there to the whole mesh. Charges are Bader's, from critic2, and count the hole's own. They're only a rough guide to a shift, since a hole makes its atom's basin swell, and the border between two atoms of one element moves easily. So a species' gain of Bader electrons overstates what the hole draws from the slab, most of all where its atom is bonded to the surface. A bond here is a distance within about 0.4 Å of the sum of two covalent radii. For H that is 0.3 Å, so a line's fragment may be named without an H that bridges to the surface.", "scale": "The calculation gives only differences, so each functional is made to match one measured line of each element, which no shift depends on: Si 2p3/2 at 107.1 eV in SiH4 gas (our estimate from the 107.3 eV that Ozaki et al., 2016 give for Si 2p, which we take for the doublet's centre); Cl 2p3/2 at 207.39 eV in HCl gas (as given by Beach, 1985).", "known_errors": "Our lab check was on bare and ended faces of Si, Ge, diamond and SiC, small organic molecules on Si and Ge, and bare III–V faces. r²SCAN missed 31 measured shifts between two lines of one element in one sample by 0.12 eV on average, or 25% of their mean size (HSE06 by 0.12 eV and PBEsol by 0.14 eV), and by 0.6 at most, and had the right sign in 24 of the 25 of 0.2 eV or more. It missed 6 distances between lines of unlike elements by 0.17 eV on average, or 0.06% (HSE06 by 0.16 eV and PBEsol by 0.24 eV), and by 0.3 at most. In a change of those from one species or surface to another it missed by 0.23 eV, or 25% of the changes' mean size. That met our own marks. It had no case like this one, with such a species on this sort of substrate, so these values' errors may be larger. On the molecules by which we chose the PAW files, r²SCAN's shifts differed on average from those of all-electron PySCF, whose whole core relaxes, by 0.18 eV for Si (7%; 6 molecules; 0.11 eV in the final-state part alone) and 0.09 eV for Cl (3%; 7 molecules; 0.03 eV in the final-state part alone). In tests on a few insulators and semiconductors, a line moved by 0.03 eV on average and 0.16 at most with the holes twice as far apart, at the same coverage (21 holes, in PBEsol); by 0.03 eV on average and 0.10 at most with a thicker slab (9 holes, in PBEsol); by 0.01 eV on average and 0.08 at most with a finer k-mesh (15 holes, in PBEsol); by 0.03 eV on average and 0.13 at most with a cutoff of 600 eV and exact projectors (9 holes, in r²SCAN). No shift of a surface species from a free molecule was checked against measurements, and such a one also has the error of the face's vacuum level. The lines are for this coverage, and include the field of the species in the other cells. In three PBEsol tests outside metals, a quarter of the coverage moved a line by 0.14 to 0.37 eV, or 14 to 27% of the species' change to the vacuum level. A line also depends on its structure: bonds 0.02 Å shorter moved one molecule's Hf 4f by 0.22 eV.", "substrate": {"about": "Its own lines are of a hole on one atom near the clean slab's middle, which is only 4 Å under its outermost atoms, moved by their initial-state shifts to the mean of that element's atoms there.", "binding_energy_eV": {"Si 2p3/2": {"r²SCAN": 104.24, "HSE06": 104.29, "PBEsol": 104.34}}, "standard_deviation_of_those_atoms'_levels_in_r²SCAN_eV": {"Si": 0.17}, "electronic_permittivity_in_the_slab's_middle_in_r²SCAN": 12.3, "change_of_the_vacuum_level_from_the_clean_face's_in_r²SCAN_eV": 0.09}, "lines": [{"line": "Si 2p3/2", "atom": "Si1", "which_is": "Si in Cl2HSi, bonded to H and 2 Cl, and to Si of the surface", "atoms_like_it_with_itself": 1, "bond_lengths_ang": {"H": [1.48], "Cl": [2.06, 2.07], "surface Si": [2.33]}, "height_over_the_clean_face's_outermost_heavy_atom_ang": 1.8, "binding_energy_eV": {"r²SCAN": 106.77, "HSE06": 106.82, "PBEsol": 106.61}, "shifts": [{"from": "the substrate's own line", "eV": {"r²SCAN": 2.52, "HSE06": 2.52, "PBEsol": 2.27}, "initial-state_part_in_r²SCAN_eV": 1.51, "final-state_part_in_r²SCAN_eV": 1.01}, {"from": "free SiHCl3's Si bonded to H and 3 Cl", "eV": {"r²SCAN": -2.78, "HSE06": -2.79, "PBEsol": -2.77}, "initial-state_part_in_r²SCAN_eV": -0.61, "final-state_part_in_r²SCAN_eV": -2.17}], "in_r²SCAN": {"bader_charge_without_and_with_the_hole_e": [1.84, 1.19], "species'_gain_of_bader_electrons_with_the_hole": 0.62, "correction_for_the_hole's_images_already_included_eV": 2.7}}, {"line": "Cl 2p3/2", "atom": "Cl2", "which_is": "Cl, bonded to Si of the surface", "atoms_like_it_with_itself": 1, "bond_lengths_ang": {"surface Si": [2.08]}, "height_over_the_clean_face's_outermost_heavy_atom_ang": 1.6, "binding_energy_eV": {"r²SCAN": 204.06, "HSE06": 204.0, "PBEsol": 203.99}, "shifts": [{"from": "free SiHCl3's Cl bonded to Si", "eV": {"r²SCAN": -2.54, "HSE06": -2.6, "PBEsol": -2.6}, "initial-state_part_in_r²SCAN_eV": -0.34, "final-state_part_in_r²SCAN_eV": -2.2}], "in_r²SCAN": {"bader_charge_without_and_with_the_hole_e": [-0.76, -0.03], "species'_gain_of_bader_electrons_with_the_hole": 0.15, "correction_for_the_hole's_images_already_included_eV": 2.61}}, {"line": "Cl 2p3/2", "atom": "Cl3", "which_is": "Cl in Cl2HSi, bonded to Si", "atoms_like_it_with_itself": 2, "bond_lengths_ang": {"Si": [2.06]}, "height_over_the_clean_face's_outermost_heavy_atom_ang": 2.4, "binding_energy_eV": {"r²SCAN": 204.81, "HSE06": 204.77, "PBEsol": 204.72}, "shifts": [{"from": "free SiHCl3's Cl bonded to Si", "eV": {"r²SCAN": -1.8, "HSE06": -1.83, "PBEsol": -1.87}, "initial-state_part_in_r²SCAN_eV": 0.03, "final-state_part_in_r²SCAN_eV": -1.83}], "in_r²SCAN": {"bader_charge_without_and_with_the_hole_e": [-0.75, 0.0], "species'_gain_of_bader_electrons_with_the_hole": 0.39, "correction_for_the_hole's_images_already_included_eV": 2.84}}, {"line": "Si 2p3/2", "atom": "Si4", "which_is": "surface Si bonded to 3 Si, and to Si of the species", "atoms_like_it_with_itself": 1, "bond_lengths_ang": {"Si": [2.35, 2.35, 2.41], "species Si": [2.33]}, "height_over_the_clean_face's_outermost_heavy_atom_ang": -0.3, "binding_energy_eV": {"r²SCAN": 104.45, "HSE06": 104.54, "PBEsol": 104.53}, "shifts": [{"from": "the substrate's own line", "eV": {"r²SCAN": 0.21, "HSE06": 0.24, "PBEsol": 0.19}, "initial-state_part_in_r²SCAN_eV": 0.1, "final-state_part_in_r²SCAN_eV": 0.11}], "in_r²SCAN": {"bader_charge_without_and_with_the_hole_e": [0.28, -1.47], "correction_for_the_hole's_images_already_included_eV": 2.42}}, {"line": "Si 2p3/2", "atom": "Si5", "which_is": "surface Si bonded to 3 Si, and to Cl of the species", "atoms_like_it_with_itself": 1, "bond_lengths_ang": {"Si": [2.36, 2.36, 2.41], "species Cl": [2.08]}, "height_over_the_clean_face's_outermost_heavy_atom_ang": -0.3, "binding_energy_eV": {"r²SCAN": 105.11, "HSE06": 105.18, "PBEsol": 105.13}, "shifts": [{"from": "the substrate's own line", "eV": {"r²SCAN": 0.87, "HSE06": 0.88, "PBEsol": 0.79}, "initial-state_part_in_r²SCAN_eV": 0.66, "final-state_part_in_r²SCAN_eV": 0.21}], "in_r²SCAN": {"bader_charge_without_and_with_the_hole_e": [0.56, -0.51], "correction_for_the_hole's_images_already_included_eV": 2.39}}], "agreement_of_the_functionals": {"shifts_whose_sign_they_agree_on": 6, "shifts_whose_sign_they_disagree_on": 0, "their_mean_span": "0.09 eV, or 5% of the shifts' mean size"}, "clean_face's_top_atoms'_binding_energies_in_r²SCAN_eV": ["Si bonded to 3 Si, 0.0 Å deep: 103.74", "Si bonded to 4 Si, 1.5 Å deep: 104.27", "Si bonded to 3 Si, 0.7 Å deep: 104.46"], "structure": {"about": "In Å, with z along the outward normal. The atoms with lines are numbered, and the rest of the species and the slab's nearest atoms follow.", "cell_ang": [[10.872, 0.0, 0.0], [0.0, 10.872, 0.0], [0.0, 0.0, 23.0]], "atoms": ["Si1 0.00 0.00 0.00", "Cl2 2.98 -2.72 -0.16", "Cl3 -1.27 -1.50 0.61", "Si4 0.80 -0.54 -2.12", "Si5 2.50 -2.24 -2.13", "H 1.00 0.20 1.07", "Cl -1.07 1.76 -0.14", "Si -1.01 -1.40 -3.35", "Si 1.67 1.30 -3.31", "Si 1.48 -4.03 -3.28", "Si 4.30 -1.21 -3.27", "Si 2.99 -0.01 -4.80", "Si 0.29 -2.71 -4.82", "Si -3.15 3.44 -2.52"]}, "run_times": ["the ground state of a slab in VASP, in PBEsol and then r²SCAN, with its answer to a field (77 atoms): 346 s on 16 vCPUs (Intel Xeon).", "the ground state of a slab in VASP, in PBEsol and then r²SCAN and then HSE06 (77 atoms): 340 s on 16 vCPUs (AMD EPYC).", "a core hole of a slab in VASP, in PBEsol and then r²SCAN, 5 runs (77 atoms): 153 to 193 s each on 16 vCPUs (AMD EPYC, Intel Xeon).", "a core hole of a slab in VASP, in PBEsol and then r²SCAN and then HSE06, 5 runs (77 atoms): 225 to 444 s each on 16 vCPUs (AMD EPYC, Intel Xeon)."]}